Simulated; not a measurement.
{"formula": "Ba2FeV2O8(OH)", "space_group": "P2_1/m", "property": "magnetocrystalline anisotropy and orbital moments", "method": {"name": "r²SCAN with spin–orbit coupling, in the projected form, by second variation, without the spins' canting", "program": "dft", "known_error": "On insulators with first-row d³ or high-spin d⁵ ions in our tests, it missed the measured anisotropy by up to 0.35 meV per magnetic atom. On eight of those in the DFT code, second variation missed by up to 0.13 meV, which was half of that crystal's measured value, and gave the wrong sign for one with a tiny anisotropy. r²SCAN has no unique form for spins that can tilt. On 60 random magnets with small cells, in the DFT code but with older PAW data and coarser k-meshes, the spin–orbit part in its multicollinear form, which we trust less, differed from the projected form's by a median of 21%, and had the other sign for 6."}, "notes": ["These values belong to the calculated collinear order, which may well not be the real one, and another order would have others.", "The anisotropy is for 0 K, and includes the dipolar energy. We haven't tested the orbital moments against measurements.", "An element's sites are numbered as they come in the structure.", "The remaining notes are on the crystal's structure and ground state.", "In our tests on oxides, the gap in r²SCAN with a U missed measured ones by 0.5 eV on average, and was about as often too wide as too narrow.", "r²SCAN+U can choose the wrong magnetic order, or give one to a crystal that really has none."], "caution": "Some of these results are doubtful; see the notes after them.", "structure": {"cell": {"a": 7.876, "b": 6.173, "c": 9.205, "beta": 113.13}, "sites": [["Ba", "2e", 0.2622, 0.25, 0.7533], ["Ba", "2e", 0.6783, 0.25, 0.589], ["Fe", "2a", 0, 0, 0], ["V", "2e", 0.0473, 0.25, 0.3345], ["V", "2e", 0.4369, 0.25, 0.1719], ["O", "2e", 0.1915, 0.25, 0.0479], ["O", "2e", 0.2703, 0.25, 0.4579], ["O", "2e", 0.5519, 0.25, 0.0521], ["O", "2e", 0.8225, 0.25, 0.9312], ["O", "2e", 0.9232, 0.25, 0.4461], ["O", "4f", 0.0053, 0.0144, 0.2191], ["O", "4f", 0.4986, 0.031, 0.2912], ["H", "2e", 0.7283, 0.25, 0.9767]], "relaxed_in": "r²SCAN+U (U = 2.5 eV on Fe and 1 eV on V)", "starting_structure": "a measured one from the Crystallography Open Database"}, "values": {"anisotropy_constant_MJ_per_m3": 0.048, "anisotropy_energy_meV_per_magnetic_atom": 0.062, "easy_axis": "[−0.32 0 1]", "hard_axis": "[1 0 0.51]", "direction_is_clear_of_the_known_error": false, "orbital_moments_μB": {"spins along [−0.32 0 1]": {"Fe": 0.015}, "spins along b": {"Fe": 0.015}}}, "ground_state": {"method": "r²SCAN+U", "program": "dft", "energy_above_hull_meV_per_atom": 0, "magnetic_order": "antiferromagnetic"}, "notes_on_the_results": {"notes": ["In the calculated order, spins are opposed in all of the Fe–Fe pairs at 3.09 Å. The real crystal's pattern can be another.", "Spin–orbit coupling is added to the collinear state by second variation. In r²SCAN the spin moments within atomic spheres are Fe ±3.93, O6 ±0.08 μB. This calculation leaves out the U, so its moments and gap differ from the ground state's. Without spin–orbit coupling, and on a rough k-mesh, the gap is about 1.9 eV.", "The easiest direction comes out as [−0.32 0 1]. Spins along b cost 0.062 meV per magnetic atom more, and along [1 0 0.51], the hardest, 0.081. The barrier between the first two is K = 0.048 MJ/m³. In our tests on insulators semilocal functionals have missed by as much as this K, so which direction is easiest is in some doubt.", "In meV per magnetic atom, the energy along b less that along [−0.32 0 1] is made of −0.040 from spin–orbit coupling in second variation and +0.101 from the dipolar fields between the atoms (without a sample's shape). Half the change in each element's spin–orbit energy is Ba +0.029, Fe −0.063, V −0.008, O +0.003, H +0.000. That splits what two elements cause together equally between them, and would add up to the first part if second order were exact.", "Orbital moments are means over a site's atoms, projected on orthogonalised (Löwdin) atomic orbitals, in second variation, and positive where parallel to the atom's spin.", "The dipolar part is summed over the spin density of the run without spin–orbit coupling. It leaves out each atom's field on itself, taking an atom to be all the points that lie nearest to it. With touching spheres as the atoms, it would be +0.102 meV per magnetic atom, in place of +0.101.", "In its projected form, r²SCAN sees the spin density only along the direction that is being tested, so a tilt of the spins away from that direction has no exchange field. Symmetry lets the spins cant when they lie along some of these directions. The projected form leaves out the energy of that canting, which can exceed the whole anisotropy, and reverse its sign. Second variation in the multicollinear form, which includes canting but can also give an ion a false anisotropy, above all one of spin ½, would make the whole energy along b less that along [−0.32 0 1] −0.030 meV per magnetic atom, in place of +0.062, and b the easiest direction.", "The finest k-mesh has 192 points, with a smearing of 0.05 eV. The directions are compared by their free energies at that smearing. The PAW data and the cutoff, of 594 eV, are the defaults of the DFT code."]}, "run_times": {"this_property": ["r²SCAN single point (30 atoms, 24 k-points, spin-polarised): 58 s on 8 vCPUs (Intel Xeon).", "NumPy and SciPy, dipolar sum over the spin density: 43 s on 8 vCPUs (Intel Xeon).", "r²SCAN single point with force-theorem magnetic anisotropy, continued from the converged state, 3 runs (30 atoms, 24 k-points, spin-polarised): from 2.7 min to 16 min (192-point k-mesh for the non-self-consistent bands) on 8 vCPUs (Intel Xeon), summing to 28 min.", "Together these used 4.0 vCPU-hours."]}}